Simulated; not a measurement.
{"formula": "NaBa4Bi3O12", "space_group": "Im-3m", "property": "electric field gradients and quadrupole couplings", "method": {"name": "r²SCAN", "program": "dft", "known_error": "In our tests on 74 crystals, 83 quadrupole couplings of various elements lay typically 10% from the measured ones, and within 25% four times in five, though small ones can be far off."}, "notes": ["The gradients are for atoms at rest. Vzz is the tensor's principal value of largest size. A coupling is the size of eQVzz/h, for the isotope's tabulated quadrupole moment Q (Stone, IAEA, INDC(NDS)-0833, 2021, and for Bi arXiv:2503.19488). A site's number counts its element's sites in the structure's order. The gradients are calculated with harder PAW data than usual, which can change the gradients at elements other than Bi by about a tenth.", "Spin–orbit coupling is left out, which can move the gradients at and beside Bi. In our tests it moved some heavy elements' by next to nothing, and Bi's in Bi₂Se₃ by over half.", "The remaining notes are on the crystal's structure and ground state.", "The gap in r²SCAN is typically 20 to 30% too narrow, by our tests."], "values": {"sites": {"Na": {"Vzz_1e21_V_per_m2": 0.0}, "Ba": {"Vzz_1e21_V_per_m2": -1.55, "asymmetry": 0.0, "isotope": "137Ba", "quadrupole_coupling_size_MHz": 8.86, "highest_NQR_line_MHz": 4.43}, "Bi": {"Vzz_1e21_V_per_m2": -56.4, "asymmetry": 0.0, "Vzz_axis": "along ⟨100⟩ (towards a neighbouring O)", "isotope": "209Bi", "quadrupole_coupling_size_MHz": 575, "highest_NQR_line_MHz": 95.9}, "O1": {"Vzz_1e21_V_per_m2": 11.4, "asymmetry": 0.0, "isotope": "17O", "quadrupole_coupling_size_MHz": 7.08, "highest_NQR_line_MHz": 2.12}, "O2": {"Vzz_1e21_V_per_m2": 14.1, "asymmetry": 0.0, "isotope": "17O", "quadrupole_coupling_size_MHz": 8.74, "highest_NQR_line_MHz": 2.62}}}, "structure": {"cell": {"a": 8.559}, "sites": [["Na", "2a", 0, 0, 0], ["Ba", "8c", 0.25, 0.25, 0.25], ["Bi", "6b", 0, 0.5, 0.5], ["O", "12d", 0.25, 0, 0.5], ["O", "12e", 0.2663, 0, 0]], "relaxed_in": "r²SCAN", "starting_structure": "a calculated one from the Materials Project"}, "ground_state": {"method": "r²SCAN", "program": "dft", "energy_above_hull_meV_per_atom": 0, "magnetic_order": "none"}, "notes_on_the_results": {"notes": ["Among the atoms of Bi, Vzz lies along 3 different directions.", "By Löwdin's projections, Bi's p orbital along the axis of Vzz holds 0.57 electrons, and the two across it 0.57 each on average. These counts move charge from anions to cations, so they compare only between sites with like neighbours, and to about 0.03 electron. In our tests an imbalance of under 0.2 electron followed the gradient poorly."]}, "run_times": {"this_property": ["r²SCAN single point with electric field gradients (20 atoms, 5×5×5 k-mesh, 800 eV cutoff): 24 s on 4 vCPUs (AMD EPYC).", "r²SCAN single point (20 atoms, 5×5×5 k-mesh): 10 s on 4 vCPUs (AMD EPYC).", "Together these used 2.3 vCPU-minutes."]}}